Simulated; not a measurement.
{"formula": "Ag2RhV2S6", "space_group": "P-1", "property": "relaxed structure and formation energy", "method": {"name": "r²SCAN", "program": "dft", "known_error": "On compounds other than oxides and halides in our tests, it missed measured formation enthalpies by 0.06 eV per atom and volumes by 1.6% on average. Its competing phases and elements may have used any of our builds. Put on one zero, their energies agreed within 0.13 meV per atom in nine of ten, but about one magnetic run in fifty ended in another state."}, "notes": ["A learned potential took the relaxation's first steps, and DFT finished it. No distortion of lower symmetry was looked for, except any that an order of spins or orbitals brings, so the crystal may be unstable against one.", "The hull is built from a list of measured and predicted phases of these elements, in the same method. Most of those were relaxed by a learned potential and then loosely by DFT, which in a few left the potential's cell as it was.", "In our tests the cohesive energies of 22 transition metals missed by 0.4 eV per atom on average, and a compound carries its elements' errors in proportion.", "A label such as S1 counts that element's sites, in the structure's order.", "The formation energy is relative to fcc Ag, fcc Rh, bcc V and orthorhombic S₈.", "Our list of phases has no other structure of this formula, so none was compared.", "Its gap is called direct or indirect in the zone of the magnetic cell, which is twice as large as the crystal's primitive cell and folds its bands.", "r²SCAN can choose the wrong magnetic order, or give one to a crystal that really has none."], "caution": "Some of these results are doubtful; see the notes after them.", "values": {"formation_energy_eV_per_atom": -0.741, "energy_above_hull_meV_per_atom": 21, "cohesive_energy_eV_per_atom": 4.22, "band_gap_eV": 0.81, "gap_is_direct": true, "least_direct_gap_eV": 0.81, "density_g_per_cm3": 4.64, "volume_Å3_per_atom": 19.93, "magnetic_order": "antiferromagnetic", "kind_of_order_is_decided_in_this_method": true, "net_moment_μB_per_formula_unit": 0.0, "dimensions_of_bonding": 3, "is_polar": false, "nearest_neighbours_Å": {"V–S": 2.26, "Ag–S": 2.36, "Rh–S": 2.36}, "neighbours": {"Ag": "2 S at 2.36 and 2.37 Å (173° apart)", "Rh": "6 S (2 at 2.36, 2 at 2.38 and 2 at 2.43 Å) and 2 V at 3.06 Å [RhS₆ octahedron, angles 84 to 96°]", "V": "6 S at 2.26 to 2.52 Å, 1 V at 2.98 Å and 1 Rh at 3.06 Å [VS₆ octahedron, uneven bonds, angles 78 to 102°]", "S1": "2 V at 2.26 and 2.40 Å and 1 Rh at 2.43 Å", "S2": "1 Rh at 2.36 Å, 1 Ag at 2.36 Å and 2 V at 2.43 and 2.52 Å", "S3": "2 V at 2.33 and 2.49 Å, 1 Ag at 2.37 Å and 1 Rh at 2.38 Å"}, "shortest_distances_of_other_pairs_Å": {"Ag–Ag": 3.24}, "lowest_mixture_of_other_formulas": [{"formula": "V5S8", "space_group": "C2/m", "share_of_atoms": 0.394, "formation_energy_eV_per_atom": -1.2, "structure_is_from": "the Materials Project"}, {"formula": "AgRhS2", "space_group": "P2_1/m", "share_of_atoms": 0.364, "formation_energy_eV_per_atom": -0.466, "structure_is_from": "OQMD"}, {"formula": "Ag3VS4", "space_group": "Pmn2_1", "share_of_atoms": 0.242, "formation_energy_eV_per_atom": -0.497, "structure_is_from": "our own calculations"}], "energy_above_that_mixture_meV_per_atom": 21}, "structure": {"cell": {"a": 5.783, "b": 5.862, "c": 7.416, "alpha": 77.59, "beta": 86.8, "gamma": 63.38}, "sites": [["Ag", "2i", 0.3134, 0.844, 0.5082], ["Rh", "1a", 0, 0, 0], ["V", "2i", 0.2836, 0.3341, 0.9956], ["S", "2i", 0.0298, 0.6026, 0.2047], ["S", "2i", 0.3247, 0.7204, 0.8338], ["S", "2i", 0.3578, 0.9326, 0.1849]], "relaxed_in": "r²SCAN", "before_relaxation": {"source": "a calculated one from the Alexandria database", "space_group": "C2/m", "cell": {"a": 5.697, "b": 10.289, "c": 7.477, "beta": 103.01}, "sites": [["Ag", "4g", 0, 0.1622, 0], ["Rh", "2c", 0, 0, 0.5], ["V", "4h", 0, 0.3696, 0.5], ["S", "4i", 0.3933, 0, 0.7165], ["S", "8j", 0.1098, 0.1767, 0.3276]]}}, "notes_on_the_results": {"notes": ["The crystal's relaxation began in space group C2/m with 11 atoms in the primitive cell, and didn't keep that symmetry.", "Through its 6 S, Rh shares edges with 6 V. Through its 6 S, V shares edges with 3 Rh and 3 V. That count leaves out Ag.", "Against the structure on which the magnetic orders were first compared, the lowest one's relaxation strains the crystal by up to 4.3% and shifts atoms by up to 0.15 Å.", "Without a U, the gap in r²SCAN of a compound with moments on an open d shell can be several times too narrow."]}, "run_times": {"relaxation_and_ground_state": ["The learned potential PET-OMat, first guess at the structure, which DFT may not use (11 atoms): 9 s on 4 vCPUs (AMD EPYC).", "r²SCAN single point, 2 runs (11 atoms): 14 s (45 k-points, spin-polarised) and 14 s (245 k-points, light settings) on 4 vCPUs (AMD EPYC).", "r²SCAN single point, 27 runs (spin-polarised): from 10 s (11 atoms, 240 k-points, light settings) to 82 s (22 atoms, 300 k-points) on 16 vCPUs (AMD EPYC), summing to 12 min.", "r²SCAN relaxation, 14 runs (spin-polarised): from 19 s (22 atoms, 50 k-points, 3 steps) to 1.9 min (22 atoms, 60 k-points, 9 steps) on 16 vCPUs (AMD EPYC), summing to 12 min.", "r²SCAN single point with band energies, 3 runs (22 atoms, 300 k-points, spin-polarised): from 74 s (bands at 30 k-points) to 1.7 min (bands at 62 k-points) on 16 vCPUs (AMD EPYC), summing to 4.4 min.", "Together these used 7.9 vCPU-hours."]}}